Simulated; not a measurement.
{"film": "amorphous In–Ga oxide (In:Ga = 1:1)", "defect": "an oxygen vacancy", "method": "Plane-wave PAW DFT in VASP 6.6.1, with the potentials In_d, Ga_d_GW, Zn, O and H, at 450 eV, in a periodic amorphous cell of about 72 metal atoms, made self-consistent at the one k-point (¼, ¼, ¼). Each run begins with a rough one in PBEsol, which in a charged cell gives a BRMIX warning, as it starts from neutral atoms. Every run is a single point at a structure that r²SCAN relaxed in our DFT code, in a cell that a learned potential had quenched. A defect's structure is a minimum from a search about one site. It needn't be the lowest there, nor its charge the stable one. The cell has one defect for about 100 O, and a uniform background cancels any charge. Its O are matched to the perfect film's by the least movement, which also names any vacant site, and a distance from the defect is from the nearest of that site and its H. r²SCAN and LAK are meta-GGAs, and HSE06 is a screened hybrid. A quadrupole coupling, as NMR sees it, is C_Q = eQV_zz/h, where V_zz is the largest principal value in size of the electric field gradient at the nucleus, with the atoms at rest and no spin. η is that tensor's asymmetry, from 0 to 1, and near 1 the sign of C_Q means little. Q is 2.85783 for ²H, −25.58 for ¹⁷O, 772 for ¹¹⁵In, 107 for ⁷¹Ga and 122 for ⁶⁷Zn, in mb (Pyykkö, Mol. Phys. 116, 1328, 2018), the last good to 8%. The cores are frozen, so their polarisation is left out. The atoms described are any H, any hydroxyl's O, the nearest metal to any H on metal and, where electrons are trapped, the nearby metal or pair of metals whose spheres gain most s electrons in r²SCAN. Beside an H, those must also match the metals that hold the electrons in our DFT code. If that leaves no O or no metal, the most changed one is added, which is that within 4 Å whose 1s level the defect moves most, up or down. In, Ga and Zn count as bonded to O within 2.65, 2.35 and 2.5 Å, and to H within 2.45, 2.2 and 2.25, and H to O within 1.3.", "film's_making": "The film is modelled by 8 cubic, periodic and stoichiometric cells of 180 atoms, with no surface and no hydrogen of their own. A learned potential cooled each from a melt, at 10 K/ps from 1,900 to 700 K, at no pressure. r²SCAN relaxed the cells to zero pressure, though a cube keeps a shear stress of about 1 GPa, and aged them: it put a vacancy (neutral, and +2) or a proton at each O, or a hydride beside each metal atom, relaxed, undid that and relaxed again, and kept any form that was over 0.04 eV lower with no O–O or metal–metal bond. A wider search can still find lower ones. A sputtered or ALD film isn't made so, and its structure may differ.", "known_errors": "Against PySCF's r²SCAN with all electrons in 11 small molecules, the gradients at In, Ga and Zn were on average 10 to 12% too small with the usual potentials, and 2 to 4% with semicore ones, which free the next s and p shells. With either they were about 4% too small at O, and 3% too large at H. In four cells of amorphous InGaZnO₄, semicore potentials raised In's by 10%, Ga's by 9% and Zn's by 4%. No value here is corrected for that. In five defects' cells with the usual potentials, a cutoff of 600 eV or four k-points moved an element's in r²SCAN by under 1% on average. No larger cell was tried, and no second code has repeated a film.", "lab_check": "Against seven measured couplings of Zn, Ga and O in crystalline oxides and hydroxides, r²SCAN's median miss was 20%, which misses our bar of 15%, LAK's 20% and HSE06's 18%. r²SCAN's were 20 to 26% too small at three Ga, 43% at the one Zn, and up to 17% too large at three O. With semicore potentials, which we tried afterwards, its median miss was 18%. We found none at In or H, or in a film.", "series": "Quadrupole couplings: oxygen vacancies in amorphous In–Ga oxide (In:Ga = 1:1)", "cell": {"name": "cell 8, site 88", "atoms_with_no_defect": "In36 Ga36 O108", "side_Å": 13.16, "film's_density_g/cm³": 6.02}, "charge": "+2", "metals_about_the_vacant_site_in_the_perfect_film": "In3Ga", "atoms_within_4_Å_of_the_defect_or_described_below,_by_their_numbers_in_this_cell,_xyz_in_Å": "the vacant site: 0.00 0.00 0.00; O 165: 0.67 0.34 1.26; In 4: 1.91 -0.15 -0.43; In 6: -1.36 1.20 0.97; O 168: -1.61 -0.96 0.97; O 150: 0.70 -1.56 -1.36; Ga 66: 0.06 -1.27 1.92; In 17: -1.76 -1.24 -1.23; O 124: -2.08 0.96 -1.08; O 173: 2.39 1.92 0.08; O 100: 1.21 -2.51 1.29; O 74: -0.14 2.95 0.83; Ga 57: 0.76 -0.65 -3.11; O 110: -1.08 -0.53 -3.05; O 130: 2.27 0.43 -2.52; Ga 68: 1.18 3.24 -0.51; In 34: 2.16 1.68 2.24; O 125: -1.45 -3.22 -0.52; O 172: 0.09 3.02 -2.03; In 14: 0.60 -3.57 -0.46; O 149: -1.45 1.47 3.09; O 77: -1.00 -1.36 3.42; In 25: -1.30 1.63 -3.23; Ga 54: -2.62 -1.56 2.44; O 164: 3.91 -0.28 -0.38", "nuclei": [{"nucleus": "¹⁷O of atom 165", "is": "the most changed O within 4 Å", "neighbours_(and_how_many_O_each_metal_has)": "Ga at 1.85 Å (4 O), In at 2.15 Å (5 O), In at 2.22 Å (6 O), In at 2.23 Å (5 O)", "from_the_defect_Å": 1.47, "in_the_perfect_film": "Ga at 1.90 Å (5 O), In at 2.13 Å (5 O), In at 2.14 Å (6 O), In at 2.38 Å (7 O)", "moved_from_there_Å": 1.38, "in_the_perfect_film_in_r²SCAN": {"C_Q_MHz": -3.9, "η": 0.75}, "C_Q_MHz": {"r²SCAN": 1.54, "LAK": 1.48, "HSE06": 1.6}, "η": {"r²SCAN": 0.42, "LAK": 0.43, "HSE06": 0.45}}, {"nucleus": "¹¹⁵In of atom 34", "is": "the most changed metal within 4 Å", "neighbours": "O at 2.08, 2.12, 2.16, 2.19 and 2.23 Å; nearest metal In at 3.23 Å", "from_the_defect_Å": 3.54, "in_the_perfect_film": "O at 2.09, 2.09, 2.13, 2.16 and 2.16 Å; nearest metal In at 3.13 Å", "moved_from_there_Å": 0.19, "in_the_perfect_film_in_r²SCAN": {"C_Q_MHz": 149, "η": 0.39}, "C_Q_MHz": {"r²SCAN": 123, "LAK": 121, "HSE06": 131}, "η": {"r²SCAN": 0.71, "LAK": 0.72, "HSE06": 0.71}}], "other_atoms_within_4_Å": {"columns": "the atom (and its neighbours), its distance from the defect in Å, C_Q in MHz in the perfect film in r²SCAN, the same here in r²SCAN, LAK and HSE06, and η here in r²SCAN", "rows": ["In 4 (5 O, was 6 O) 1.96 -417 305 301 322 0.73", "In 6 (6 O, was 7 O) 2.05 -158 147 144 155 0.34", "O 168 (In2Ga2) 2.11 -2.11 -1.84 -1.77 -1.91 0.74", "O 150 (In3Ga) 2.18 4.33 2.89 2.66 3.04 0.65", "Ga 66 (4 O, was 5 O) 2.31 15.5 31.1 31.2 32.0 0.47", "In 17 (6 O) 2.48 240 -263 -260 -278 0.69", "O 124 (In3Ga) 2.53 2.02 -2.51 -2.48 -2.54 0.76", "O 173 (In3Ga) 3.07 -2.84 -2.68 -2.61 -2.74 0.21", "O 100 (In2Ga, was In3Ga) 3.07 3.53 5.16 4.85 5.37 0.49", "O 74 (InGa2) 3.07 4.63 3.77 3.49 3.96 0.92", "Ga 57 (5 O) 3.27 -15.3 -12.4 -12.4 -12.9 0.80", "O 110 (In2Ga) 3.28 2.62 2.36 2.20 2.52 0.60", "O 130 (In2Ga2) 3.42 -2.49 -2.63 -2.57 -2.69 0.61", "Ga 68 (4 O) 3.49 -12.8 -17.6 -17.8 -18.3 0.11", "O 125 (In2Ga) 3.57 3.91 4.10 -3.75 4.34 0.94", "O 172 (InGa2) 3.64 5.17 5.95 5.72 6.12 0.49", "In 14 (5 O) 3.64 206 -173 -171 -184 0.33", "O 149 (In2Ga, was In3Ga) 3.72 2.32 5.82 5.43 6.05 0.33", "O 77 (InGa2) 3.81 4.20 4.60 4.40 4.73 0.39", "In 25 (7 O, was 6 O) 3.84 -193 -190 -188 -201 0.29", "Ga 54 (4 O) 3.90 16.4 22.9 23.0 23.6 0.54", "O 164 (In3Ga) 3.94 -2.23 -2.59 -2.46 -2.71 0.20"]}, "run_times": ["r²SCAN ground state, with core levels and field gradients, in VASP, 2 runs (179 to 180 atoms): 702 to 756 s each on 16 vCPUs (AMD EPYC).", "LAK ground state, with core levels and field gradients, in VASP (179 atoms): 697 s on 16 vCPUs (Intel Xeon).", "HSE06 ground state, with core levels and field gradients, in VASP (179 atoms): 6,093 s on 16 vCPUs (AMD EPYC)."]}